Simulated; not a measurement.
{"formula": "PuTe", "space_group": "Pm-3m", "property": "relaxed structure and formation energy", "method": {"name": "r²SCAN+rVV10", "program": "dft", "known_error": "On compounds of Pa to Cm in our tests, with or without rVV10, it missed over 50 measured formation enthalpies by 0.07 to 0.08 eV per atom and 147 volumes by 2.2% on average."}, "notes": ["A learned potential took the relaxation's first steps, and DFT finished it. No distortion of lower symmetry was looked for, except any that an order of spins or orbitals brings, so the crystal may be unstable against one.", "The values with spin–orbit coupling rest on a further run, with no atom moved and the spins started along c. All the others leave it out. With Pa to Cm we haven't tested the coupling's effect on the formation energy against measurement, and it can differ much between functionals and between programs.", "The hull is built from a list of measured and predicted phases of these elements, in the same method. Most of those were relaxed by a learned potential and then loosely by DFT, which in a few left the potential's cell as it was.", "In our tests the cohesive energies of Th to Cm missed by up to 1 eV per atom.", "The density takes Pu's mass number as 244.", "The states at the Fermi level are averaged over about 0.1 eV.", "A real form can lie above another if it is made at high pressure or temperature. DFT can also misrank two forms, as r²SCAN puts rutile above anatase, and hcp Co above bcc.", "A partly filled 5f shell has several states in r²SCAN, and a calculation can end in one that is up to 0.1 eV per atom above the lowest, with another gap and another ranking of the magnetic orders. In our tests, r²SCAN's volumes for metals with moments on plutonium ran from 6% too small to 10% too large.", "The moments on plutonium are the spins alone, without the orbital moment, which opposes the spin and is usually as large or larger. The real moments on plutonium, and their order, may be quite different, and in many such metals they vanish. With five 5f electrons plutonium's real moment is about 1 μB at most, and with six it is zero, so a larger spin here doesn't mean a larger real moment.", "Plutonium has no stable isotope, so this crystal is radioactive.", "DFT can miss strong correlation in the 5f bands of plutonium, so the real states at the Fermi level may be quite different.", "r²SCAN+rVV10 can give a metal moments that are too large, or that the real one lacks, and can choose the wrong order."], "structure": {"cell": {"a": 3.807}, "sites": [["Pu", "1a", 0, 0, 0], ["Te", "1b", 0.5, 0.5, 0.5]], "relaxed_in": "r²SCAN+rVV10", "before_relaxation": {"source": "a calculated one from the Materials Project", "space_group": "Pm-3m", "cell": {"a": 3.804}, "sites": [["Pu", "1a", 0, 0, 0], ["Te", "1b", 0.5, 0.5, 0.5]]}}, "values": {"formation_energy_eV_per_atom": -1.417, "energy_above_hull_meV_per_atom": 29, "cohesive_energy_eV_per_atom": 4.52, "band_gap_eV": 0.0, "states_at_fermi_level_per_eV_per_atom": 0.99, "unenhanced_sommerfeld_coefficient_mJ_per_K2_per_mol_of_atoms": 2.34, "density_g_per_cm3": 11.19, "volume_Å3_per_atom": 27.58, "magnetic_order": "ferromagnetic", "kind_of_order_is_decided_in_this_method": true, "net_moment_μB_per_formula_unit": 6.0, "formation_energy_with_spin_orbit_eV_per_atom": -1.344, "band_gap_with_spin_orbit_eV": 0.0, "states_at_fermi_level_with_spin_orbit_per_eV_per_atom": 0.94, "dimensions_of_bonding": 3, "is_polar": false, "nearest_neighbours_Å": {"Pu–Te": 3.3}, "neighbours": {"Pu": "8 Te at 3.30 Å and 6 Pu at 3.81 Å [PuTe₈ cube]", "Te": "8 Pu at 3.30 Å"}, "lowest_mixture_of_other_formulas": [{"formula": "Pu3Te4", "space_group": "I-43d", "share_of_atoms": 0.875, "formation_energy_eV_per_atom": -1.486, "structure_is_by_analogy": true}, {"formula": "Pu", "share_of_atoms": 0.125}], "energy_above_that_mixture_meV_per_atom": -117}, "measured": ["Measured on PuTe (NaCl type, Fm-3m): density 10.33 g/cm³ (X-ray density).", "Measured on PuTe (NaCl type, Fm-3m): density 10.33 g/cm³ (from X-ray cell).", "Measured on PuTe (Fm-3m): volume 29.09 Å³/atom (diffraction).", "Measured on PuTe (Fm-3m): volume 29.55 Å³/atom (diffraction)."], "notes_on_the_results": {"notes": ["Through its 8 Te, Pu shares faces with 6 Pu, edges with 12 Pu, and corners with 8 Pu.", "The formation energy is relative to distorted δ-Pu (not its usual form, antiferromagnetic in r²SCAN+rVV10, unlike the real metal) and trigonal Te.", "The crystal lies 29 meV per atom above another structure of this formula, a measured one (COD 1537643) in space group Fm-3m. That structure has a formation energy of −1.446 eV per atom and 31.1 Å³ per atom, and is listed with 2 atoms in its primitive cell. On its own mesh of k-points, that structure's gap is zero in r²SCAN+rVV10 (a full calculation may find another magnetic order, and a gap that differs by about 1 eV).", "The relaxed crystal is itself among the listed phases, one from the Materials Project, and the Materials Project or the COD lists a sample in its space group."]}, "run_times": {"relaxation_and_ground_state": ["r²SCAN+rVV10 single point, 7 runs (spin-polarised): from 9 s (2 atoms, 256 k-points) to 39 s (4 atoms, 686 k-points, light settings) on 4 vCPUs (AMD EPYC), summing to 2.6 min.", "r²SCAN+rVV10 single point, 2 runs (8 atoms, spin-polarised): 14 s (432 k-points, light settings) and 62 s (1,728 k-points) on 16 vCPUs (AMD EPYC).", "r²SCAN+rVV10 relaxation (2 atoms, 13×13×13 k-mesh, spin-polarised, 5 steps): 50 s on 4 vCPUs (AMD EPYC).", "r²SCAN+rVV10 relaxation, 6 runs (spin-polarised): from 25 s (2 atoms, 4,000 k-points, 4 steps) to 69 s (8 atoms, 196 k-points, 5 steps) on 16 vCPUs (AMD EPYC), summing to 3.9 min.", "r²SCAN+rVV10 single point with band energies, 2 runs (2 atoms, 6,912 k-points, spin-polarised): 51 s (bands at 5 k-points) and 55 s (bands at 140 k-points) on 4 vCPUs (AMD EPYC).", "r²SCAN+rVV10 single point with density of states (2 atoms, 2,916 k-points, spin-polarised): 30 s on 4 vCPUs (AMD EPYC).", "r²SCAN+rVV10+SOC single point with density of states (2 atoms, 2,916 k-points): 60 s on 16 vCPUs (AMD EPYC).", "Together these used 2.0 vCPU-hours."]}}